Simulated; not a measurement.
{"formula": "Sc2Zn6Si3", "space_group": "P-62m", "property": "orbital make-up of the electronic states", "method": {"name": "r²SCAN, with Löwdin's projections of the states", "program": "our DFT code", "known_error": "In our tests on 61 crystals, our DFT code and VASP agreed within 0.05 eV on a centre and 1 point on a share nine times in ten, but another choice of orbitals often changes a share by 10 to 60% of itself, and typically moves a centre by 0.1 eV, or by 0.3 for an early metal's d and 0.7 for a metal's p."}, "notes": ["Our DFT code projects the states on free atoms' orbitals, made orthogonal by Löwdin's method, and our own script averages over energy, so counts and shares are approximate.", "A shell's centre is the mean energy of the middle 80% of its filled states, over all its element's atoms, and its marks are the means around their 10% and 90% points. Its count includes its share of the bonds, so a formally empty shell has one too.", "In our tests against measurement (in arXiv:1505.05245 and arXiv:2007.11150), r²SCAN put the d states of Zn and Cd 1.6 to 3.2 eV too high.", "Energies are from the Fermi level, and states are counted down to −17 eV. A shell may have gaps between its marks, so its centre is a mean and needn't be a level. Weight in a distant band can pull a mark far out, and the centre too.", "Densities of states are of both spins, and are converged to about 5%, except beside narrow peaks and in dips. Those at the Fermi level are averaged over about 0.1 eV, so beside a steep edge they take in its tail.", "The rest of the states lies in shells that aren't named, such as most elements' outer s, or in no orbital, as between the atoms. Most metals' empty p shells aren't projected on, so their neighbours' counts and shares take in part of that weight.", "The d shell of Sc is wide enough to take in part of the neighbours' states, so its weight in the filled states and at the Fermi level can be too high."], "values": {"filled_shells": {"Sc 3d": {"electrons_per_atom": 2.1, "centre_eV": -2.35, "lower_mark_eV": -6.8, "upper_mark_eV": -0.5}, "Zn 3d": {"electrons_per_atom": 9.9, "centre_eV": -8.29, "lower_mark_eV": -8.8, "upper_mark_eV": -7.7}, "Si 3p": {"electrons_per_atom": 3.9, "centre_eV": -3.8, "lower_mark_eV": -7.7, "upper_mark_eV": -1.3}}, "states_at_the_fermi_level_per_eV_per_atom": 0.21, "mean_states_per_eV_per_atom_in_ranges_from_the_fermi_level": {"−1.5 to 0 eV": 0.27, "−0.3 to 0 eV": 0.15, "0 to 0.3 eV": 0.27, "0 to 1.5 eV": 0.5}, "shares_at_the_fermi_level_percent": {"Sc 3d": 51, "Si 3p": 12, "Zn 3d": 2, "the rest": 35}, "states_at_the_fermi_level_per_eV_per_atom_of_its_element": {"Sc 3d": 0.58, "Zn 3d": 0.007, "Si 3p": 0.091}}, "structure": {"cell": {"a": 7.287, "c": 3.866}, "sites": [["Sc", "2c", "1/3", "2/3", 0], ["Zn", "3f", 0.1956, 0, 0], ["Zn", "3g", 0.7082, 0, 0.5], ["Si", "3g", 0.3863, 0, 0.5]], "relaxed_in": "r²SCAN", "starting_structure": "a calculated one from the Alexandria database"}, "ground_state": {"method": "r²SCAN", "program": "our DFT code", "energy_above_hull_meV_per_atom": 47, "magnetic_order": "none"}, "notes_on_the_results": {"notes": ["Within 1.5 eV of the Fermi level the density of states, per eV and atom and averaged over about 0.1 eV, is highest (0.92) at +1.25 eV. Within 1.5 eV of the Fermi level it is lowest (0.14) at −0.20 eV."]}, "run_times": {"this_property": ["Our DFT code, r²SCAN single point with density of states (11 atoms, 324 k-points, 2,057-point k-mesh for the density of states): 22 s on 16 vCPUs (AMD EPYC)."]}}